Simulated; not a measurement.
{"formula": "ThSe3", "space_group": "P2_1/m", "property": "Bader charges", "method": {"name": "r²SCAN+rVV10, with Bader's analysis of the density", "program": "our DFT code", "known_error": "In our tests on over 100 crystals, our DFT code's and VASP's mean charges of an element differed by 0.01 e in the median, and by about 0.3 e at most, in perchlorates, where our DFT code's match a calculation with all the electrons."}, "notes": ["Sites are numbered by element in the order of the structure's list, and are given only where an element's atoms differ by 0.05 e or more.", "A Bader charge is not an oxidation state: in a salt it's usually smaller, and in an alloy it also counts how the atoms share the space.", "Our own script averages the atoms' charges, and gives any maximum of the density on a bond between two like atoms of a non-metal or metalloid to those atoms.", "The values leave out spin–orbit coupling.", "The remaining notes are on the crystal's structure and ground state.", "The gap in r²SCAN+rVV10 is typically 20 to 30% too narrow, by our tests."], "structure": {"cell": {"a": 5.746, "b": 4.239, "c": 9.624, "beta": 97.33}, "sites": [["Th", "2e", 0.2161, 0.25, 0.3412], ["Se", "2e", 0.0355, 0.25, 0.8334], ["Se", "2e", 0.6255, 0.25, 0.8437], ["Se", "2e", 0.736, 0.25, 0.4388]], "relaxed_in": "r²SCAN+rVV10", "starting_structure": "a calculated one from the Materials Project"}, "values": {"mean_charges_e": {"Th": 2.21, "Se": -0.74}, "charges_of_unlike_sites_e": {"Se1": -0.53, "Se2": -0.52, "Se3": -1.16}, "mean_basin_volumes_Å3": {"Th": 21.1, "Se": 31.7}}, "ground_state": {"method": "r²SCAN+rVV10", "program": "our DFT code", "energy_above_hull_meV_per_atom": 6, "magnetic_order": "none"}, "run_times": {"this_property": ["Our DFT code, r²SCAN+rVV10 single point with Bader charges (8 atoms, 180 k-points): 24 s on 4 vCPUs (AMD EPYC)."]}}